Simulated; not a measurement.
{"formula": "InAlP2", "space_group": "I-42d", "property": "formation and cohesive energy", "units": {"formation energy": "eV per atom", "cohesive energy": "eV per atom"}, "notes": ["These energies are for 0 K, without zero-point motion, and without spin–orbit coupling unless their method names it.", "The starting structure is a calculated one from the Alexandria database, with 8 atoms in the primitive cell.", "The real crystal is zinc blende with In and Al at random. This is an ordered model of it, of the chalcopyrite type.", "A method without structure_from relaxed the crystal itself. Its time sums all of its runs on this crystal, with any search of magnetic orders. A method with structure_from starts from that ground state, whose runs its time leaves out, and so does one with relaxed_again_from, which then relaxes the crystal by its own method. Runs on elements and free atoms, which many crystals share, are mostly left out too. Machines differ, so like runs' times can differ severalfold. K-points are counted before symmetry."], "calculated": {"the local density approximation": [{"method": "LDA", "program": "our DFT code", "notes": ["Its PAW files were made for PBE, and in tests two programs' LDA formation energies typically differed by 0.01 eV per atom, and by 0.02 in oxides."], "values": {"formation energy": -0.411}, "vCPU_hours": 0.048, "longest_run": "Our DFT code, LDA single point with band energies (8 atoms, 75 k-points, bands at 38 k-points): 6 s on 4 vCPUs (AMD EPYC)"}], "GGAs": [{"method": "AM05", "program": "VASP 6.6.1", "values": {"formation energy": -0.376}}, {"method": "BLYP", "program": "our DFT code", "values": {"formation energy": -0.573}, "vCPU_hours": 0.052, "longest_run": "Our DFT code, BLYP relaxation (8 atoms, 75 k-points, 6 steps): 7 s on 4 vCPUs (AMD EPYC)"}, {"method": "PBE", "program": "VASP 6.6.1", "values": {"formation energy": -0.436}}, {"method": "PBE", "program": "our DFT code", "values": {"formation energy": -0.437}, "vCPU_hours": 0.05, "longest_run": "Our DFT code, PBE single point with band energies (8 atoms, 75 k-points, bands at 49 k-points): 7 s on 4 vCPUs (AMD EPYC)"}, {"method": "PBEsol", "program": "our DFT code", "values": {"formation energy": -0.394}, "vCPU_hours": 0.047, "longest_run": "Our DFT code, PBEsol single point with band energies (8 atoms, 75 k-points, bands at 38 k-points): 6 s on 4 vCPUs (AMD EPYC)"}, {"method": "PBEsol", "program": "VASP 6.6.1", "values": {"formation energy": -0.393}}, {"method": "revPBE", "program": "our DFT code", "values": {"formation energy": -0.434}, "vCPU_hours": 0.052, "longest_run": "Our DFT code, revPBE relaxation (8 atoms, 75 k-points, 5 steps): 7 s on 4 vCPUs (AMD EPYC)"}, {"method": "RPBE", "program": "our DFT code", "values": {"formation energy": -0.434}, "vCPU_hours": 0.051, "longest_run": "Our DFT code, RPBE single point with band energies (8 atoms, 75 k-points, bands at 49 k-points): 7 s on 4 vCPUs (AMD EPYC)"}], "GGAs with dispersion forces": [{"method": "BEEF-vdW", "program": "VASP 6.6.1", "values": {"formation energy": -0.447}}, {"method": "optB86b-vdW", "program": "VASP 6.6.1", "values": {"formation energy": -0.435}}, {"method": "optB88-vdW", "program": "VASP 6.6.1", "values": {"formation energy": -0.495}}, {"method": "PBE+D3", "program": "our DFT code", "values": {"formation energy": -0.392}, "vCPU_hours": 0.047, "longest_run": "Our DFT code, PBE+D3 relaxation (8 atoms, 75 k-points, 5 steps): 5 s on 4 vCPUs (AMD EPYC)"}, {"method": "rev-vdW-DF2", "program": "VASP 6.6.1", "values": {"formation energy": -0.438}}, {"method": "revPBE+D3", "program": "our DFT code", "values": {"formation energy": -0.34}, "vCPU_hours": 0.05, "longest_run": "Our DFT code, revPBE+D3 relaxation (8 atoms, 75 k-points, 5 steps): 7 s on 4 vCPUs (AMD EPYC)"}, {"method": "rVV10", "program": "VASP 6.6.1", "values": {"formation energy": -0.45}}, {"method": "vdW-DF-cx", "program": "VASP 6.6.1", "values": {"formation energy": -0.403}}, {"method": "vdW-DF2", "program": "VASP 6.6.1", "values": {"formation energy": -0.555}}, {"method": "vdW-DF3-opt2", "program": "VASP 6.6.1", "values": {"formation energy": -0.432}}], "meta-GGAs": [{"method": "LAK", "program": "VASP 6.6.1", "values": {"formation energy": -0.623}}, {"method": "MS2", "program": "VASP 6.6.1", "values": {"formation energy": -0.471}}, {"method": "revTPSS", "program": "VASP 6.6.1", "notes": ["In our tests this functional took one or more elements, which it isn't run on, to energies that seem too low by over 0.1 eV per atom. A compound could do the same."], "values": {"formation energy": -0.381}}, {"method": "r²SCAN", "program": "our DFT code", "values": {"formation energy": -0.562, "cohesive energy": 3.75}, "vCPU_hours": 0.064, "longest_run": "Our DFT code, r²SCAN relaxation (8 atoms, 75 k-points, 4 steps): 9 s on 4 vCPUs (AMD EPYC)"}, {"method": "r²SCAN", "program": "VASP 6.6.1", "values": {"formation energy": -0.56, "cohesive energy": 3.76}}, {"method": "r²SCAN", "program": "ABINIT 10.8.3", "values": {"formation energy": -0.569}, "notes_on_the_results": {"notes": ["Its formation energy is from fcc In (space group Fm-3m), fcc Al (space group Fm-3m) and black P (space group Cmce; measured enthalpies usually start from red P or else from white P, which lies higher)."]}}, {"method": "r²SCAN+D3", "program": "our DFT code", "values": {"formation energy": -0.545}, "vCPU_hours": 0.054, "longest_run": "Our DFT code, r²SCAN+D3 single point (8 atoms, 200 k-points): 7 s on 4 vCPUs (AMD EPYC)"}, {"method": "r²SCAN+D4", "program": "our DFT code", "values": {"formation energy": -0.551}, "vCPU_hours": 0.05, "longest_run": "Our DFT code, r²SCAN+D4 relaxation (8 atoms, 75 k-points, 5 steps): 6 s on 4 vCPUs (AMD EPYC)"}, {"method": "r²SCAN+rVV10", "program": "our DFT code", "values": {"formation energy": -0.542, "cohesive energy": 3.91}, "vCPU_hours": 0.059, "longest_run": "Our DFT code, r²SCAN+rVV10 single point with band energies (8 atoms, 75 k-points, bands at 11 k-points): 9 s on 4 vCPUs (AMD EPYC)", "notes_on_the_results": {"notes": ["Its formation energy is from fcc In (space group Fm-3m), fcc Al (space group Fm-3m) and black P (space group Cmce; measured enthalpies usually start from red P or else from white P, which lies higher)."]}}, {"method": "SCAN", "program": "VASP 6.6.1", "values": {"formation energy": -0.545}}], "hybrid functionals": [{"method": "B3LYP", "program": "our DFT code", "values": {"formation energy": -0.669}, "vCPU_hours": 0.44, "longest_run": "Our DFT code, B3LYP relaxation (8 atoms, 32 k-points, 5 steps): 67 s on 16 vCPUs (Intel Xeon)"}, {"method": "HSE06", "program": "our DFT code", "values": {"formation energy": -0.536}, "vCPU_hours": 0.21, "longest_run": "Our DFT code, HSE06 relaxation (8 atoms, 32 k-points, 4 steps): 17 s on 16 vCPUs (AMD EPYC)"}, {"method": "HSE06", "program": "VASP 6.6.1", "values": {"formation energy": -0.543}}, {"method": "HSE06+D3", "program": "our DFT code", "values": {"formation energy": -0.49}, "vCPU_hours": 0.21, "longest_run": "Our DFT code, HSE06+D3 relaxation (8 atoms, 32 k-points, 5 steps): 17 s on 16 vCPUs (AMD EPYC)"}, {"method": "HSEsol", "program": "our DFT code", "values": {"formation energy": -0.515}, "vCPU_hours": 0.91, "longest_run": "Our DFT code, HSEsol relaxation (8 atoms, 32 k-points, 4 steps): 2.4 min on 16 vCPUs (Intel Xeon)"}, {"method": "PBE0", "program": "our DFT code", "values": {"formation energy": -0.554}, "vCPU_hours": 0.27, "longest_run": "Our DFT code, PBE0 single point with band energies (8 atoms, 75 k-points, bands at 3 k-points): 24 s on 16 vCPUs (Intel Xeon)"}, {"method": "r²SCAN0", "program": "our DFT code", "values": {"formation energy": -0.622}, "vCPU_hours": 0.37, "longest_run": "Our DFT code, r²SCAN0 relaxation (8 atoms, 32 k-points, 5 steps): 35 s on 16 vCPUs (Intel Xeon)"}, {"method": "r²SCANh", "program": "our DFT code", "values": {"formation energy": -0.586}, "vCPU_hours": 0.29, "longest_run": "Our DFT code, r²SCANh relaxation (8 atoms, 32 k-points, 4 steps): 26 s on 16 vCPUs (Intel Xeon)"}]}, "without_a_value": [{"methods": ["r²SCAN-L in VASP"], "why": "Our set-up doesn't run it."}, {"methods": ["OFR2 in VASP"], "why": "Our set-up doesn't run it."}], "notes_on_the_results": {"notes_on_several_methods": [{"methods": ["LDA", "AM05", "BLYP", "PBE", "PBEsol", "revPBE", "RPBE", "BEEF-vdW", "optB86b-vdW", "optB88-vdW", "rev-vdW-DF2", "vdW-DF-cx", "vdW-DF2", "vdW-DF3-opt2", "LAK", "MS2", "revTPSS", "r²SCAN in our DFT code", "r²SCAN in VASP 6.6.1", "SCAN", "B3LYP", "HSE06", "HSEsol", "PBE0", "r²SCAN0", "r²SCANh"], "note": "Its formation energy is from tetragonal In (space group I4/mmm), fcc Al (space group Fm-3m) and black P (space group Cmce; measured enthalpies usually start from red P or else from white P, which lies higher)."}, {"methods": ["PBE+D3", "revPBE+D3", "rVV10", "r²SCAN+D3", "r²SCAN+D4", "HSE06+D3"], "note": "Its formation energy is from fcc In (space group Fm-3m, not its usual form), fcc Al (space group Fm-3m) and black P (space group Cmce; measured enthalpies usually start from red P or else from white P, which lies higher)."}]}}